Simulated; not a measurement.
{"title": "PH₂* + H* → PH* + H₂(g), at the two atoms of one dimer (Ge–PH₂ and Ge–H) on otherwise H-covered Si(001)-2×1", "sort": "elimination from an adsorbed fragment", "process": "epitaxy on Si from the vapour, or its doping, pretreatment or contamination", "equation": "PH₂* + H* → PH* + H₂(g)", "surface": "H-covered Si(001)-2×1: rows of dimers, eight to a cell. Each dangling bond bears H, except at the reacting site. The site is the two atoms of one dimer (Ge and Ge), of which the first bears PH₂ and the second H. In the equation, * marks a group on the surface.", "series": [{"series": "elimination from an adsorbed fragment, as the reaction changes (crystal: Si; face: (001)-2×1; cover of the other sites: H; site: the two atoms of one dimer; site's atoms: Ge and Ge)", "what_changes": "the reaction", "here": "PH₂* + H* → PH* + H₂(g), at the two atoms of one dimer (Ge–PH₂ and Ge–H)"}, {"series": "elimination from an adsorbed fragment, as the site's atoms change (reaction: PH₂* + H* → PH* + H₂(g); crystal: Si; face: (001)-2×1; cover of the other sites: H; site: the two atoms of one dimer)", "what_changes": "the site's atoms", "here": "at the two atoms of one dimer (Ge–PH₂ and Ge–H)"}, {"series": "elimination from an adsorbed fragment, as the face changes (reaction: PH₂* + H* → PH* + H₂(g); crystal: Si; cover of the other sites: H; site's atoms: Ge and Ge)", "what_changes": "the face", "here": "(001)-2×1, at the two atoms of one dimer (Ge–PH₂ and Ge–H)"}, {"series": "elimination from an adsorbed fragment, as the site changes (reaction: PH₂* + H* → PH* + H₂(g); crystal: Si; face: (001)-2×1; cover of the other sites: H; site's atoms: Ge and Ge)", "what_changes": "the site", "here": "at the two atoms of one dimer (Ge–PH₂ and Ge–H)"}], "method": {"slab": "The slab has 7 atomic layers, and was built at the bulk's r²SCAN+rVV10 lattice constants. Its lowest two layers are held, as is the underside's ending of H. The top's reconstruction and cover were chosen, and weren't tested against others. For this record DFT relaxed all but the 64 held atoms of the slab's 162 (Ge₂Si₁₁₀PH₄₉), in a periodic cell of 15.37 by 15.37 Å at 90° (2.36 nm²) that is 25 Å high.", "dft": "Plane-wave PAW DFT in our DFT code, with a cutoff of 510 eV (around which the plane waves fade out), the single k-point (0.25, 0.25), Gaussian smearing of 0.02 eV and a dipole correction. Each gas is one molecule in a box, at the same cutoff. Structures were converged on r²SCAN+rVV10's own forces, to 0.03 eV/Å unless a doubt says otherwise, by our optimiser, in which a learned potential only chooses the next point. Each energy is then a single point with a search for lower electronic states, magnetic ones included. The values in HSE06-D3(BJ), rev-vdW-DF2 and RPBE are such single points on r²SCAN+rVV10's structures, and not those methods' own minima or saddles. RPBE has no dispersion term, so can put a state that dispersion binds, as it does a large adsorbed molecule, far too high. The values on a finer k-mesh are single points on the same structures. VASP 6.6.1 repeated r²SCAN+rVV10's single points, with its own PAW datasets and a cutoff of 600 eV.", "search": "Paths were searched with the potential PET-MAD (PET-MAD-S 1.6, learned from r²SCAN without spin), with D3(BJ) added. From 4 choices of reacting atoms it relaxed 96 poses with the bonds half made, tried to climb from 10 of them to saddles, and drove the bonds from 10 other starts, and found 12 paths, repeats included. The choices were of these sorts: the group's H leaves with the other site's H; the group's H leaves with the other site's H, and its P atom bonds to that site. 2 of the lowest paths were then tried in DFT. The record gives one that runs downhill from the gas if there is one, and otherwise the lowest, preferring those without side reactions. Each saddle has a negative curvature in DFT, and was followed down on both sides. A lower path, or another reaction altogether, may exist.", "zero_point_terms": "They are harmonic, from the vibrations of 8 atoms at and around the reacting bonds, with all the others held. Each is for r²SCAN+rVV10's own states, and needn't suit a method whose value is between others."}, "known_errors": ["This sort of step hasn't been checked against measurements. Where 17 of our saddles' energies from the gas were set against experiments, mostly for small molecules on silicon and metals, r²SCAN+rVV10 was off by 0.38 eV on average (70% of their mean size), and too low in 16. On the same structures the error was 0.30 eV (55%) in rev-vdW-DF2, 0.28 eV (51%) in RPBE.", "In 94 random steps of this kind, a second search with two to four times the tries found a path more than 0.1 eV lower, or one with no barrier, in 6, where barriers averaged 1.0 eV. Six slower ones hadn't ended, and neither search can find a mechanism that wasn't among its routes.", "On our structures, mostly of non-metals, VASP's single points repeated 133 of r²SCAN+rVV10's barriers to 0.008 eV on average (1% of their mean size), and 159 reaction energies to 0.012 eV (1%). A finer k-mesh moved such values by under 0.01 eV on average (under 1%), and by 0.17 eV at most.", "Energies are electronic ones, extrapolated to no smearing, with no zero-point, thermal or entropy terms and no spin–orbit coupling. They hold for this slab and coverage, and the slab's size wasn't varied for this case."], "doubts": ["Some of these results are doubtful; see the notes after them."], "reacting_bonds": {"site_and_mechanism": "the group's H leaves with the other site's H", "bonds_to_form": ["H161–H159"], "bonds_to_break": ["P160–H161", "Ge12–H159"]}, "outcome": "One saddle was found on the path.", "values": [{"quantity": "barrier", "definition": "The energy of the saddle less that of the surface before the step.", "eV": {"r²SCAN+rVV10": 2.12, "HSE06-D3(BJ)": 2.19, "rev-vdW-DF2": 1.88, "RPBE": 1.91, "r²SCAN+rVV10 on a finer k-mesh": 2.12, "r²SCAN+rVV10 in VASP": 2.12}, "agreement": "The slab's 3 methods with dispersion span 0.31 eV, or 15% of r²SCAN+rVV10's value.", "zero_point_term_to_add_eV": {"r²SCAN+rVV10": -0.12}}, {"quantity": "reverse barrier", "definition": "The energy of the saddle less that of the path's end.", "eV": {"r²SCAN+rVV10": 0.06, "HSE06-D3(BJ)": 0.07, "rev-vdW-DF2": -0.05, "RPBE": 0.05, "r²SCAN+rVV10 on a finer k-mesh": 0.06, "r²SCAN+rVV10 in VASP": 0.06}, "agreement": "The slab's 3 methods with dispersion disagree on the sign, and span 0.12 eV.", "zero_point_term_to_add_eV": {"r²SCAN+rVV10": 0.04}}, {"quantity": "largest rise", "definition": "Each method's own largest rise from one state to a later one, between the reactants and the products, among the states that it calculated. In r²SCAN+rVV10 it's from the surface before the step to the saddle.", "eV": {"r²SCAN+rVV10": 2.12, "HSE06-D3(BJ)": 2.19, "rev-vdW-DF2": 1.99, "RPBE": 1.91, "r²SCAN+rVV10 on a finer k-mesh": 2.12, "r²SCAN+rVV10 in VASP": 2.12}, "agreement": "The slab's 3 methods with dispersion span 0.20 eV, or 9% of r²SCAN+rVV10's value.", "zero_point_term_to_add_eV": {"r²SCAN+rVV10": -0.12}}, {"quantity": "reaction energy", "definition": "The energy of the products apart less that of the surface before the step. It's negative where the step releases energy. The surface after was relaxed from this path's end, and may not be in its lowest form.", "eV": {"r²SCAN+rVV10": 2.08, "HSE06-D3(BJ)": 2.18, "rev-vdW-DF2": 1.99, "RPBE": 1.84, "r²SCAN+rVV10 on a finer k-mesh": 2.08, "r²SCAN+rVV10 in VASP": 2.08}, "agreement": "The slab's 3 methods with dispersion agree on the sign, and span 0.19 eV, or 9% of r²SCAN+rVV10's value. RPBE, without dispersion, has the same sign as r²SCAN+rVV10.", "zero_point_term_to_add_eV": {"r²SCAN+rVV10": -0.19}}, {"quantity": "reaction energy to the lowest product found", "definition": "The same equation's energy, to the lowest product of a separate search over sites and conformers, which a learned potential proposed and DFT relaxed. No path to that product was calculated. This case's series take this value. Its route or site, before it relaxed: the group's H leaves with the other site's H, and its P atom bonds to that site. In it Ge12 is bonded to P160, Si24, Si28 and Ge11; P160 is bonded to H162, Ge11 and Ge12. Its total moment in r²SCAN+rVV10 is 0.0 μB, unlike that of the surface after the step.", "eV": {"r²SCAN+rVV10": 1.09, "HSE06-D3(BJ)": 1.19, "rev-vdW-DF2": 0.98, "RPBE": 0.93, "r²SCAN+rVV10 on a finer k-mesh": 1.09, "r²SCAN+rVV10 in VASP": 1.1}, "agreement": "The slab's 3 methods with dispersion agree on the sign, and span 0.21 eV, or 19% of r²SCAN+rVV10's value. RPBE, without dispersion, has the same sign as r²SCAN+rVV10."}, {"quantity": "reaction energy before anything leaves", "definition": "The energy of the path's end less that of the surface before the step.", "eV": {"r²SCAN+rVV10": 2.05, "HSE06-D3(BJ)": 2.13, "rev-vdW-DF2": 1.93, "RPBE": 1.86, "r²SCAN+rVV10 on a finer k-mesh": 2.05, "r²SCAN+rVV10 in VASP": 2.06}, "agreement": "The slab's 3 methods with dispersion agree on the sign, and span 0.20 eV, or 10% of r²SCAN+rVV10's value. RPBE, without dispersion, has the same sign as r²SCAN+rVV10.", "zero_point_term_to_add_eV": {"r²SCAN+rVV10": -0.16}}, {"quantity": "desorption energy of what leaves", "definition": "The energy of the products apart less that of the path's end. It includes the surface's relaxation afterwards, and no barrier to it was searched for.", "eV": {"r²SCAN+rVV10": 0.03, "HSE06-D3(BJ)": 0.05, "rev-vdW-DF2": 0.06, "RPBE": -0.02, "r²SCAN+rVV10 on a finer k-mesh": 0.03, "r²SCAN+rVV10 in VASP": 0.03}, "agreement": "The slab's 3 methods with dispersion agree on the sign, and span 0.03 eV.", "zero_point_term_to_add_eV": {"r²SCAN+rVV10": -0.03}}], "rate_constants": {"about": "log₁₀ of rates in s⁻¹ over one saddle at one site, by harmonic transition-state theory. Each takes its method's energies, and r²SCAN+rVV10's quantum vibrations of the atoms that the zero-point terms cover, with those under 50 cm⁻¹ raised to that. The spread is that of the methods with dispersion. It isn't the whole error, since tunnelling, other paths, anharmonic motion and the other atoms' entropy are left out. None is given where a barrier is too low for the theory, or from a molecule that the method binds by under 3kT. They haven't been checked against measurements, and aren't rates of growth or etching.", "tables": [{"of": "From the surface before the step over the saddle.", "rates": [{"celsius": 400, "log10_per_second": {"r²SCAN+rVV10": -1.4, "HSE06-D3(BJ)": -2.0, "rev-vdW-DF2": 0.4, "RPBE": 0.1}, "spread_in_decades": 2.4}, {"celsius": 600, "log10_per_second": {"r²SCAN+rVV10": 2.2, "HSE06-D3(BJ)": 1.8, "rev-vdW-DF2": 3.6, "RPBE": 3.4}, "spread_in_decades": 1.8}, {"celsius": 800, "log10_per_second": {"r²SCAN+rVV10": 4.5, "HSE06-D3(BJ)": 4.1, "rev-vdW-DF2": 5.6, "RPBE": 5.4}, "spread_in_decades": 1.5}, {"celsius": 1000, "log10_per_second": {"r²SCAN+rVV10": 6.0, "HSE06-D3(BJ)": 5.7, "rev-vdW-DF2": 7.0, "RPBE": 6.8}, "spread_in_decades": 1.3}]}]}, "notes": ["rev-vdW-DF2's values are less sure, since the program warned of the surface after the step (changed order, changed spin).", "In rev-vdW-DF2 the atoms' moments differ much from r²SCAN+rVV10's in the saddle."], "states": {"about": "All of these are r²SCAN+rVV10's, unless a key names another method. An atom's number is its place in the cell, and a bonded neighbour is any atom within about 1.3 times the sum of the covalent radii, which at a saddle can be a mere contact. Energies count from the surface before the step, with any arriving gas far away. An imaginary wavenumber is from DFT's curvature along a direction that the optimiser's model gave, so its size is a lower limit. Stiff vibrations are the harmonic ones above 1300 cm⁻¹, of the atoms around the reacting bonds alone. Bader's charges are left out where their basins were doubtful, and on a slab with covalent bonds between like atoms, where their signs can mislead. Löwdin's are on another scale, and are too positive by the electrons that their orbitals miss, as their mean shows. Atoms' moments are Hirshfeld's. A slab's gap and edges are those of the whole thin slab at its k-points, surface states and underside included, so they aren't the material's own. Those points omit Γ, so they can overstate even the slab's gap, and serve only to compare states. Where a molecule has no bound empty level, its LUMO is a state of its box. The dipole is the whole cell's, and is positive where its positive end is on top.", "in_order": [{"state": "the surface before the step", "is": "a minimum", "energy_eV": 0.0, "lengths_Å": {"H161–H159": 3.69, "P160–H161": 1.42, "Ge12–H159": 1.54}, "stiff_vibrations_per_cm": [2059, 2371, 2381], "bonded_neighbours_Å": {"Ge12": "H159 1.54, Si24 2.39, Si28 2.39, Ge11 2.50", "H159": "Ge12 1.54", "P160": "H162 1.42, H161 1.42, Ge11 2.33", "H161": "P160 1.42"}, "loewdin_charges_e": {"Ge12": 0.04, "H159": -0.02, "P160": 0.01, "H161": 0.04, "mean of all atoms": 0.04}, "gap_eV": {"r²SCAN+rVV10": 1.98, "HSE06-D3(BJ)": 2.44}, "band_edges_from_the_vacuum_eV": {"r²SCAN+rVV10": {"highest_filled": -5.35, "lowest_empty": -3.37}, "HSE06-D3(BJ)": {"highest_filled": -5.6, "lowest_empty": -3.17}}, "dipole_e_Å": 0.23}, {"state": "the path's start", "is": "a minimum", "energy_eV": 0.0, "lengths_Å": {"H161–H159": 3.5, "P160–H161": 1.42, "Ge12–H159": 1.54}}, {"state": "the saddle", "is": "a saddle", "energy_eV": 2.12, "lengths_Å": {"H161–H159": 0.78, "P160–H161": 2.34, "Ge12–H159": 2.45}, "angles_deg": {"P160–H161–H159": 140, "Ge12–H159–H161": 126}, "imaginary_wavenumber_per_cm": 282, "stiff_vibrations_per_cm": [2348, 3613], "bonded_neighbours_Å": {"Ge12": "Si24 2.40, Si28 2.40, Ge11 2.55", "H159": "H161 0.78", "P160": "H162 1.43, Ge11 2.28", "H161": "H159 0.78"}, "loewdin_charges_e": {"Ge12": 0.02, "H159": 0.02, "P160": -0.04, "H161": 0.03, "mean of all atoms": 0.04}, "moments_muB": {"cell": 0.0, "P160": 0.57, "Ge12": -0.35}, "gap_eV": {"r²SCAN+rVV10": 1.06, "HSE06-D3(BJ)": 1.4}, "dipole_e_Å": 0.1}, {"state": "the path's end", "is": "a minimum", "energy_eV": 2.05, "lengths_Å": {"H161–H159": 0.75, "P160–H161": 3.13, "Ge12–H159": 3.26}, "stiff_vibrations_per_cm": [2347, 4358], "bonded_neighbours_Å": {"Ge12": "Si28 2.40, Si24 2.40, Ge11 2.55", "H159": "H161 0.75", "P160": "H162 1.43, Ge11 2.29", "H161": "H159 0.75"}, "loewdin_charges_e": {"Ge12": -0.01, "H159": 0.03, "P160": -0.01, "H161": 0.04, "mean of all atoms": 0.04}, "moments_muB": {"cell": 0.0, "P160": 0.75, "Ge12": -0.48}, "gap_eV": {"r²SCAN+rVV10": 1.01, "HSE06-D3(BJ)": 1.36}, "dipole_e_Å": 0.14}, {"state": "the surface after the step", "is": "a minimum", "stiff_vibrations_per_cm": [2349], "bonded_neighbours_Å": {"Ge12": "Si28 2.40, Si24 2.40, Ge11 2.54", "P160": "H162 1.43, Ge11 2.30"}, "loewdin_charges_e": {"Ge12": -0.02, "P160": -0.01, "mean of all atoms": 0.04}, "moments_muB": {"cell": -2.0, "P160": -0.78, "Ge12": -0.61}, "gap_eV": {"r²SCAN+rVV10": 0.96, "HSE06-D3(BJ)": 1.33}, "band_edges_from_the_vacuum_eV": {"r²SCAN+rVV10": {"highest_filled": -5.19, "lowest_empty": -4.23}, "HSE06-D3(BJ)": {"highest_filled": -5.36, "lowest_empty": -4.03}}, "dipole_e_Å": 0.12}, {"state": "the leaving gas", "is": "a molecule of H₂", "lengths_Å": {"H161–H159": 0.74}, "stiff_vibrations_per_cm": [4432], "bonded_neighbours_Å": {"H159": "H161 0.74", "H161": "H159 0.74"}, "loewdin_charges_e": {"H159": 0.04, "H161": 0.04, "mean of all atoms": 0.04}, "homo_lumo_gap_eV": {"r²SCAN+rVV10": 10.91, "HSE06-D3(BJ)": 11.49}}]}, "structures": {"about": "Positions in Å of the reacting groups and the atoms that hold them, with the vacuum along +z. The slab is periodic in its plane, so two bonded atoms may be printed a cell apart. The minima and saddles are r²SCAN+rVV10's.", "the path's start": "Ge11 8.36 7.69 15.03; Ge12 10.86 7.69 15.03; Si24 11.43 5.74 13.77; Si28 11.43 9.64 13.77; H159 11.39 7.69 16.47; P160 7.34 7.72 17.13; H161 8.25 6.80 17.71; H162 8.08 8.85 17.57", "the saddle": "Ge11 8.24 7.68 15.05; Ge12 10.79 7.69 15.03; Si24 11.44 5.75 13.77; Si28 11.44 9.63 13.78; H159 10.33 7.53 17.43; P160 7.37 7.59 17.16; H161 9.63 7.46 17.76; H162 7.56 8.98 17.36", "the path's end": "Ge11 8.29 7.68 15.05; Ge12 10.84 7.69 15.05; Si24 11.43 5.74 13.77; Si28 11.44 9.63 13.77; H159 10.57 7.32 18.27; P160 7.18 7.63 17.05; H161 9.88 7.22 18.56; H162 7.51 8.98 17.36"}, "notes_on_the_results": {"doubts": ["On this path the group's P atom doesn't bond to the site that has lost its H. So the path's reaction energy, and any reverse barrier, are those of a form that lies well above the lowest product.", "The total spin changes between the path's end and the products apart. The crossing between the spin states wasn't calculated, and may lie higher or slow the step.", "The program warned of the electronic state or energy of the surface after the step (misaligned moment)."]}, "run_times": ["relaxations with the learned potential PET-MAD and D3(BJ) (162 atoms): 36 s on 8 vCPUs (AMD EPYC).", "search for the step's paths with the learned potential PET-MAD and D3(BJ) (162 atoms): 3,070 s on 16 vCPUs (AMD EPYC).", "r²SCAN+rVV10 relaxation in our DFT code, with the learned potential PET-MAD choosing the steps, 3 runs (160 to 162 atoms): 98 to 229 s each on 16 vCPUs (AMD EPYC).", "r²SCAN+rVV10 single point in our DFT code, with a search for lower electronic states, 7 runs (160 to 162 atoms): 138 to 506 s each on 16 vCPUs (AMD EPYC).", "r²SCAN+rVV10 search for saddles and their ends in our DFT code, with the learned potential PET-MAD choosing the steps (162 atoms): 1,827 s on 16 vCPUs (AMD EPYC).", "r²SCAN+rVV10 relaxation of a molecule in our DFT code, with the learned potential PET-MAD choosing the steps (2 atoms): 30 s on 8 vCPUs (Intel Xeon).", "r²SCAN+rVV10 single point of a molecule in our DFT code, with a search for lower electronic states, 2 runs (2 atoms): 27 to 46 s each on 8 vCPUs (AMD EPYC, Intel Xeon).", "rev-vdW-DF2 single point of a molecule in our DFT code, with a search for lower electronic states (2 atoms): 18 s on 8 vCPUs (AMD EPYC).", "RPBE single point of a molecule in our DFT code, with a search for lower electronic states (2 atoms): 9 s on 8 vCPUs (AMD EPYC).", "HSE06-D3(BJ) single point of a molecule in our DFT code, with a search for lower electronic states (2 atoms): 16 s on 8 vCPUs (Intel Xeon).", "rev-vdW-DF2 single point in our DFT code, with a search for lower electronic states, 2 runs (160 to 162 atoms): 135 to 196 s each on 16 vCPUs (AMD EPYC, Intel Xeon).", "RPBE single point in our DFT code, with a search for lower electronic states, 2 runs (160 to 162 atoms): 53 to 89 s each on 16 vCPUs (AMD EPYC).", "HSE06-D3(BJ) single point in our DFT code, with a search for lower electronic states (162 atoms): 20 s on one H200.", "r²SCAN+rVV10 single point in our DFT code, with a search for lower electronic states, 2 runs (160 to 162 atoms): 213 to 2,104 s each on 32 vCPUs (AMD EPYC, Intel Xeon).", "rev-vdW-DF2 single points on 3 structures in our DFT code, with a search for lower electronic states (162 atoms): 860 s on 16 vCPUs (AMD EPYC).", "RPBE single points on 3 structures in our DFT code, with a search for lower electronic states (162 atoms): 616 s on 16 vCPUs (AMD EPYC).", "HSE06-D3(BJ) single points on 3 structures in our DFT code, with a search for lower electronic states (162 atoms): 77 s on one H200.", "r²SCAN+rVV10 single points on 3 structures in our DFT code, with a search for lower electronic states (162 atoms): 1,713 s on 60 vCPUs (Intel Xeon).", "r²SCAN+rVV10 force constants by finite differences in our DFT code, 4 runs (160 to 162 atoms): 724 to 2,880 s each on 16 vCPUs (AMD EPYC).", "r²SCAN+rVV10 force constants by finite differences in our DFT code (2 atoms): 36 s on 8 vCPUs (AMD EPYC).", "search for the lowest product with the learned potential PET-MAD and D3(BJ) (162 atoms): 281 s on 16 vCPUs (Intel Xeon).", "HSE06-D3(BJ) single point in our DFT code, with a search for lower electronic states (160 atoms): 1,388 s on 16 vCPUs (Intel Xeon).", "a run of our DFT code that needed more memory (160 atoms): 906 s on 16 vCPUs (AMD EPYC).", "ωB97M-V single point in our DFT code, with a search for lower electronic states (160 atoms): 4,588 s on 32 vCPUs (Intel Xeon)."]}